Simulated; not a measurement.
{"formula": "C14H20O5", "space_group": "P2_1", "property": "Bader charges", "method": {"name": "r²SCAN+rVV10, with Bader's analysis of the density", "program": "our DFT code", "known_error": "In our tests on over 100 crystals, our DFT code's and VASP's mean charges of an element differed by 0.01 e in the median, and by about 0.3 e at most, in perchlorates, where our DFT code's match a calculation with all the electrons."}, "notes": ["Sites are numbered by element in the order of the structure's list, and are given only where an element's atoms differ by 0.05 e or more.", "A Bader charge is not an oxidation state: in a salt it's usually smaller, and in an alloy it also counts how the atoms share the space.", "Our own script averages the atoms' charges, and gives any maximum of the density on a bond between two like atoms of a non-metal or metalloid to those atoms.", "The remaining notes are on the crystal's structure and ground state.", "In a crystal of molecules, the gap in r²SCAN+rVV10 was typically 35 to 45% narrower than by G₀W₀ in our tests."], "structure": {"cell": {"a": 8.629, "b": 6.146, "c": 11.831, "beta": 100.09}, "sites": [["C", "2a", 0.0165, 0, 0.0866], ["C", "2a", 0.0403, 0.8208, 0.8118], ["C", "2a", 0.0919, 0.6296, 0.8699], ["C", "2a", 0.1177, 0.3798, 0.2024], ["C", "2a", 0.1232, 0.7107, 0.4637], ["C", "2a", 0.1427, 0.9049, 0.3899], ["C", "2a", 0.1737, 0.0606, 0.0993], ["C", "2a", 0.2253, 0.2504, 0.1582], ["C", "2a", 0.2597, 0.5497, 0.8826], ["C", "2a", 0.2819, 0.4149, 0.7782], ["C", "2a", 0.2785, 0.4482, 0.5765], ["C", "2a", 0.4288, 0.3192, 0.5845], ["C", "2a", 0.4367, 0.2876, 0.7947], ["C", "2a", 0.4451, 0.1606, 0.6848], ["H", "2a", 0.0226, 0.3509, 0.9585], ["H", "2a", 0.0297, 0.9823, 0.3585], ["H", "2a", 0.0375, 0.5937, 0.4188], ["H", "2a", 0.0839, 0.7612, 0.5428], ["H", "2a", 0.1234, 0.9221, 0.7769], ["H", "2a", 0.157, 0.5284, 0.248], ["H", "2a", 0.1934, 0.8587, 0.3152], ["H", "2a", 0.1743, 0.3419, 0.5598], ["H", "2a", 0.1841, 0.2979, 0.7608], ["H", "2a", 0.2193, 1.0244, 0.4397], ["H", "2a", 0.2543, 0.9605, 0.0611], ["H", "2a", 0.2814, 0.4397, 0.9565], ["H", "2a", 0.3481, 0.2981, 0.1678], ["H", "2a", 0.3501, 0.8612, 0.6798], ["H", "2a", 0.3945, 0.0112, 0.8729], ["H", "2a", 0.4393, 0.6989, 0.975], ["H", "2a", 0.431, 0.232, 0.5046], ["H", "2a", 0.4424, 0.5745, 0.3069], ["H", "2a", 0.4723, 0.9328, 0.4028], ["H", "2a", 0.4657, 0.9035, 0.189], ["O", "2a", 0.2763, 0.5595, 0.6834], ["O", "2a", 0.2734, 0.6052, 0.4924], ["O", "2a", 0.3168, 0.0109, 0.6655], ["O", "2a", 0.3726, 0.7219, 0.8997], ["O", "2a", 0.4511, 0.1484, 0.8918]], "relaxed_in": "r²SCAN+rVV10", "starting_structure": "a measured one from the Crystallography Open Database"}, "values": {"mean_charges_e": {"C": 0.24, "H": 0.13, "O": -1.17}, "charges_of_unlike_sites_e": {"C1": -0.05, "C2": -0.04, "C3": -0.03, "C4": -0.04, "C5": 0.47, "C6": -0.01, "C7": -0.06, "C8": -0.06, "C9": 0.53, "C10": 0.5, "C11": 1.03, "C12": 0.02, "C13": 0.52, "C14": 0.53, "H1": 0.07, "H2": 0.03, "H3": 0.01, "H4": 0.03, "H5": 0.08, "H6": 0.04, "H7": 0.01, "H8": 0.03, "H9": 0.03, "H10": 0.02, "H11": 0.05, "H12": 0.05, "H13": 0.05, "H14": 0.62, "H15": 0.63, "H16": 0.64, "H17": 0.04, "H18": 0.03, "H19": 0.03, "H20": 0.04, "O1": -1.12, "O2": -1.14, "O3": -1.17, "O4": -1.2, "O5": -1.2}, "mean_basin_volumes_Å3": {"C": 8.7, "H": 5.6, "O": 14.3}}, "ground_state": {"method": "r²SCAN+rVV10", "program": "our DFT code", "energy_above_hull_meV_per_atom": 173, "magnetic_order": "none"}, "notes_on_the_results": {"notes": ["The remaining notes are on the crystal's structure and ground state.", "Its volume ends 8% smaller than in the measured structure from which it began. The calculation leaves out thermal and zero-point expansion."]}, "run_times": {"this_property": ["Our DFT code, r²SCAN+rVV10 single point with Bader charges (78 atoms, 60 k-points): 64 s on 16 vCPUs (Intel Xeon)."]}}